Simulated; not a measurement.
{"formula": "MoS2", "space_group": "R3m", "property": "a dopant's or impurity's charge states, levels and formation energy", "of": {"defect": "Sc on Mo's site"}, "series": ["Guests on Mo's site in MoS2 (R3m)", "Sc on Mo's site in different crystals"], "results": {"r²SCAN+rVV10": {"method": {"name": "r²SCAN+rVV10 supercell at one k-point, searched from several starting structures in PBEsol, corrected for its size, and set against HSE06's band edges, with the energies of the states that are stable or nearly so from a larger supercell of 96 atoms at four k-points", "program": "VASP 6.6.1 for the supercells and the alignment of the band edges, and our DFT code for the host's permittivities, gap in HSE06 and competing phases, with our own scripts for the search, the relaxations and the size correction", "known_error": "As it's run here, 23 levels of single acceptors were 0.20 eV from measured ones on average, or 48% of their mean depth, and mostly too deep. It gave no value for 1 more, which may be the harder ones. The tests of the method as it's run here weren't blind: the calculation, and our rules for which values count, were refined after results on those cases had been seen, though nothing was fitted to them. With earlier builds and no larger supercell, a blind test missed our pass mark on 15 acceptors, whose depths were 0.20 eV from measured ones on average (75% of the mean depth), and mostly too large. Formation energies were checked only for 8 interstitial 3d metals in Si, and were 0.43 eV (16%) from measured ones on average, and mostly too low.", "formation_energies": "They are VASP's, all lowered by 0.08 eV, which is our DFT code's difference from it on single points at a charge of −1, each with its own elements. That is because VASP's PAW files here are lighter."}, "values": {"host_band_gap_in_HSE06_eV": 1.43, "stable_charges": [0, -1, -2, -3], "transition_levels": [{"charges": "0/-1", "rests_on": "a hydrogen-like model with r²SCAN's band mass", "above_valence_band_eV": 0.08, "below_conduction_band_eV": 1.34, "kind": "shallow acceptor"}, {"charges": "-1/-2", "above_valence_band_eV": 0.75, "below_conduction_band_eV": 0.68}, {"charges": "-2/-3", "above_valence_band_eV": 1.2, "below_conduction_band_eV": 0.23}], "formation_energy_with_fermi_level_at_valence_band_top_eV": {"0": 2.8, "-1": 2.88, "-2": 3.63, "-3": 4.83}, "formation_energy_with_fermi_level_in_mid_gap_eV": 2.17, "growth_for_these_energies": {"favours_the_defect": "most", "chemical_potentials_from_elements_at_0_K_eV": {"Sc": -5.54, "Mo": -2.97}, "in_equilibrium_with": ["elemental S", "solid Sc₂S₃ from the Materials Project"]}, "unpaired_electrons": {"-1": 0, "-2": 1, "-3": 0}}, "bader_charges": {"method": "Bader's partition of r²SCAN+rVV10's density in our DFT code, on VASP's structures and spins, in units of e. They are usually much smaller than formal charges.", "by_the_cell's_charge": {"−1": {"guest": 1.67, "atom_that_it_replaces": 1.33, "nearest_neighbours": [{"element": "S", "count": 6, "mean_charge": -0.78, "in_the_perfect_crystal": -0.66}]}, "−2": {"guest": 1.65, "atom_that_it_replaces": 1.33, "nearest_neighbours": [{"element": "S", "count": 6, "mean_charge": -0.81, "in_the_perfect_crystal": -0.66}]}, "−3": {"guest": 1.63, "atom_that_it_replaces": 1.33, "nearest_neighbours": [{"element": "S", "count": 6, "mean_charge": -0.83, "in_the_perfect_crystal": -0.66}]}}}, "second_code": {"method": "Our DFT code repeated the stable states in r²SCAN+rVV10 as single points on VASP's structures and spins, with its own PAW files and its own energies of the elements. It then searched each for a lower electronic state, with the spin free and the atoms held. The structures, the band edges, any change in a larger supercell and any hydrogen-like estimate are taken from the first calculation, so those aren't checked.", "levels_above_valence_band": {"(−1/−2)": {"VASP_eV": 0.75, "dft_eV": 0.73, "difference_as_percent_of_the_gap": -1.6}, "(−2/−3)": {"VASP_eV": 1.2, "dft_eV": 1.17, "difference_as_percent_of_the_gap": -2.0}}, "formation_energy_from_the_elements_in_mid_gap": {"VASP_eV": -0.33, "dft_eV": -0.41, "difference_as_percent": -23.9}, "search_by_charge": {"−1": "It found no state more than 0.05 eV lower.", "−2": "It found no state more than 0.05 eV lower.", "−3": "It found no state more than 0.05 eV lower."}}, "g0w0": {"method": "Our DFT code ran G₀W₀ from r²SCAN, without spin–orbit coupling, on the host's own cell, with a k-mesh of 9×9×4, and on the defect's closed shells, with the supercell's 48 sites and one k-point. A closed shell's quasiparticle gives the level with the atoms held, and our own code corrects that for the cell's size, taking its charge as a point. It also adds the change that treating the layers as dielectric slabs makes to r²SCAN+rVV10's level in that cell. VASP's energy of the relaxation that follows is added where an electron leaves, and subtracted where one arrives. A level that takes several electrons at once is the mean of its steps. These levels weren't converged in the cell's size or checked against measurements, and a d or f level can depend strongly on the functional from which G₀W₀ starts.", "host's_gap_eV": 1.37, "levels": {"(−1/−2)": {"r²SCAN+rVV10's_level_as_percent_of_HSE06's_gap": 53, "G₀W₀'s_level_above_its_valence_band_eV": 0.74, "as_percent_of_its_gap": 54, "steps": [{"from_charge": -1, "to_charge": -2, "G₀W₀'s_level_with_the_atoms_held_eV": 0.69, "r²SCAN+rVV10's_relaxation_energy_eV": 0.02, "change_in_a_larger_supercell_eV": 0.08}]}, "(−2/−3)": {"r²SCAN+rVV10's_level_as_percent_of_HSE06's_gap": 84, "G₀W₀'s_level_above_its_valence_band_eV": 1.22, "as_percent_of_its_gap": 89, "steps": [{"from_charge": -3, "to_charge": -2, "G₀W₀'s_level_with_the_atoms_held_eV": 1.12, "r²SCAN+rVV10's_relaxation_energy_eV": 0.02, "change_in_a_larger_supercell_eV": 0.07}]}}}}, "HSE06": {"method": {"name": "HSE06 supercell at one k-point, with the atoms relaxed from where r²SCAN+rVV10 left them after a search in PBEsol, and corrected for its size, with r²SCAN+rVV10's changes of energy in a larger supercell of 96 atoms at four k-points", "program": "Our DFT code, after the semilocal runs in VASP 6.6.1, with our own scripts for the search, the relaxations and the size correction", "known_error": "As it's run here, 22 levels of single acceptors were 0.12 eV from measured ones on average, or 29% of their mean depth. It gave no value for 2 more, which may be the harder ones. The tests of the method as it's run here weren't blind: the calculation, and our rules for which values count, were refined after results on those cases had been seen, though nothing was fitted to them."}, "values": {"host_band_gap_eV": 1.3, "stable_charges": [0, -1, -2, -3], "transition_levels": [{"charges": "0/-1", "rests_on": "a hydrogen-like model with r²SCAN's band mass", "above_valence_band_eV": 0.08, "below_conduction_band_eV": 1.21, "kind": "shallow acceptor"}, {"charges": "-1/-2", "above_valence_band_eV": 0.56, "below_conduction_band_eV": 0.74}, {"charges": "-2/-3", "above_valence_band_eV": 1.02, "below_conduction_band_eV": 0.28}]}}, "DD-RSH-CAM": {"method": {"name": "DD-RSH-CAM supercell at one k-point, with the atoms relaxed from where r²SCAN+rVV10 left them after a search in PBEsol, and corrected for its size, with r²SCAN+rVV10's changes of energy in a larger supercell of 96 atoms at four k-points", "program": "Our DFT code, after the semilocal runs in VASP 6.6.1, with our own scripts for the search, the relaxations and the size correction", "known_error": "As it's run here, 20 levels of single acceptors were 0.53 eV from measured ones on average, or 122% of their mean depth, and mostly too deep. We count that as a miss. It gave no value for 4 more, which may be the harder ones. The tests of the method as it's run here weren't blind: the calculation, and our rules for which values count, were refined after results on those cases had been seen, though nothing was fitted to them."}, "values": {"host_band_gap_eV": 1.32, "stable_charges": [0, -1, -2, -3], "transition_levels": [{"charges": "0/-1", "rests_on": "a hydrogen-like model with r²SCAN's band mass", "above_valence_band_eV": 0.08, "below_conduction_band_eV": 1.24, "kind": "shallow acceptor"}, {"charges": "-1/-2", "above_valence_band_eV": 0.58, "below_conduction_band_eV": 0.74}, {"charges": "-2/-3", "above_valence_band_eV": 1.04, "below_conduction_band_eV": 0.28}]}}}, "agreement": "The functionals r²SCAN+rVV10, HSE06 and DD-RSH-CAM agree that this defect can turn negative (an acceptor level), and that it is stable at a charge of 0, −1, −2 and −3. A level counts here however deep it is, and needn't dope the crystal. Of the levels that can be compared, (−1/−2) differs most: r²SCAN+rVV10, HSE06 and DD-RSH-CAM put it 52%, 43% and 44% of the way up their gaps, and differ by 9% of the gap. These results aren't independent: the hybrids start from r²SCAN+rVV10's structures and spins, or from each other's, and try no other charge, and r²SCAN+rVV10 takes HSE06's band edges.", "formation_energy_from_the_elements_in_mid_gap": {"about": "The guest comes from its element at 0 K, and any atom that it replaces returns to its own, so no compound limits their chemical potentials. The Fermi level is in the middle of HSE06's gap, and each method has its own lowest charge there. The elements have r²SCAN's structures and magnetic orders in each method, but for weak moments and moves worth under 0.05 eV, and any change that r²SCAN found in a larger supercell is added in each. Unless it's noted otherwise, the r²SCAN and rev-vdW-DF2 values are VASP's, shifted by our DFT code's difference from it on single points in r²SCAN. The HSE06 value comes from the same code and supercells as its levels, with no dispersion forces. The rev-vdW-DF2 value comes from single points in VASP on r²SCAN's structures and spins, at each charge within 0.5 eV of the lowest in r²SCAN. HSE06's and rev-vdW-DF2's formation energies haven't been checked against measurements. The charge in mid-gap is −1 in r²SCAN+rVV10, −2 in HSE06, −1 in rev-vdW-DF2. HSE06's value rests on elemental Mo and Sc, and a hybrid is poorly suited to a metal with partly filled d bands.", "r²SCAN+rVV10": {"program": "VASP, shifted towards our DFT code", "charge": -1, "energy_eV": -0.41}, "HSE06": {"program": "our DFT code", "charge": -2, "energy_eV": -0.35, "by_charge_with_fermi_level_at_valence_band_top_eV": {"−1": 0.39, "−2": 0.95, "−3": 1.97}}, "rev-vdW-DF2": {"program": "VASP, shifted towards our DFT code", "charge": -1, "energy_eV": -0.36}, "agreement": {"on_the_sign": "they agree", "spread_eV": 0.06, "spread_as_percent_of_the_mean_size": 16}}, "explaining_quantities": {"about": "These are for the first supercell, and the charges that came out stable, except those whose energy is only an estimate. Each functional relaxes from the last one's structure, and stops once it's predicted to gain under 8 meV more (16 in r²SCAN, after its first step), so distances may be a few hundredths of an Å off its own minimum, or still the last one's. One k-point can split bonds that should be equal, by as much as 6% for a soft centre in a narrow gap, and so a splitting of that size doesn't show a real distortion. A guest's move off its site may be false too. Orbitals are Kohn–Sham ones at the supercell's one k-point, which misses the band edges, and count from that functional's own valence-band top with no correction for the cell's charge, so they aren't transition levels. The nearest atoms needn't all be bonded.", "host_band_edges_on_r²SCAN+rVV10's_structure_with_the_mean_potentials_aligned": {"r²SCAN+rVV10": {"valence_band_top_eV": 0.0, "conduction_band_bottom_eV": 1.03}, "HSE06": {"valence_band_top_eV": -0.29, "conduction_band_bottom_eV": 1.14}}, "host_static_permittivity_in_r²SCAN_principal_values": [5.9, 14.9, 14.9], "r²SCAN+rVV10": {"moments_and_shares": "within VASP's atomic spheres", "nearest_atoms_of_the_replaced_atom_Å": {"S": [2.4, 2.4, 2.4, 2.4, 2.4, 2.4]}, "by_charge": {"-1": {"no_atom_moved_in_this_functional": true, "nearest_atoms_Å": {"S": [2.49, 2.5, 2.5, 2.5, 2.51, 2.52]}, "guest_off_its_site_Å": 0.01, "largest_move_of_a_host_atom_Å": 0.14, "the_cell's_moment_μB": 0, "highest_filled_orbital": {"eV": -0.47, "percent_on_the_guest": 7}, "lowest_empty_orbital": {"eV": -0.02, "percent_on_the_guest": 8}}, "-2": {"no_atom_moved_in_this_functional": true, "nearest_atoms_Å": {"S": [2.49, 2.49, 2.49, 2.5, 2.51, 2.51]}, "guest_off_its_site_Å": 0.01, "largest_move_of_a_host_atom_Å": 0.12, "the_cell's_moment_μB": 1, "moment_on_the_guest_μB": 0.05, "highest_filled_orbital": {"eV": -0.1, "percent_on_the_guest": 8}, "lowest_empty_orbital": {"eV": 0.13, "percent_on_the_guest": 8}}, "-3": {"no_atom_moved_in_this_functional": true, "nearest_atoms_Å": {"S": [2.49, 2.49, 2.49, 2.5, 2.5, 2.5]}, "guest_off_its_site_Å": 0.01, "largest_move_of_a_host_atom_Å": 0.12, "the_cell's_moment_μB": 0, "highest_filled_orbital": {"eV": 0.06, "percent_on_the_guest": 8}, "lowest_empty_orbital": {"eV": 1.19, "percent_on_the_guest": 0}}}}, "HSE06": {"moments_and_shares": "Hirshfeld's and Voronoi's, in our DFT code", "nearest_atoms_of_the_replaced_atom_Å": {"S": [2.39, 2.39, 2.39, 2.39, 2.39, 2.39]}, "by_charge": {"-1": {"nearest_atoms_Å": {"S": [2.49, 2.49, 2.49, 2.49, 2.51, 2.52]}, "guest_off_its_site_Å": 0.01, "largest_move_of_a_host_atom_Å": 0.15, "the_cell's_moment_μB": 0, "highest_filled_orbital": {"eV": -0.52, "percent_on_the_guest": 7}, "lowest_empty_orbital": {"eV": 0.26, "percent_on_the_guest": 7}}, "-2": {"nearest_atoms_Å": {"S": [2.48, 2.48, 2.49, 2.49, 2.5, 2.51]}, "guest_off_its_site_Å": 0.01, "largest_move_of_a_host_atom_Å": 0.13, "the_cell's_moment_μB": 1, "moment_on_the_guest_μB": 0.06, "highest_filled_orbital": {"eV": -0.18, "percent_on_the_guest": 7}, "lowest_empty_orbital": {"eV": 0.44, "percent_on_the_guest": 7}}, "-3": {"nearest_atoms_Å": {"S": [2.48, 2.48, 2.49, 2.49, 2.49, 2.49]}, "guest_off_its_site_Å": 0.01, "largest_move_of_a_host_atom_Å": 0.11, "the_cell's_moment_μB": 0, "highest_filled_orbital": {"eV": -0.03, "percent_on_the_guest": 7}, "lowest_empty_orbital": {"eV": 1.63, "percent_on_the_guest": 0}}}}, "DD-RSH-CAM": {"moments_and_shares": "Hirshfeld's and Voronoi's, in our DFT code", "nearest_atoms_of_the_replaced_atom_Å": {"S": [2.39, 2.39, 2.39, 2.39, 2.39, 2.39]}, "by_charge": {"-1": {"nearest_atoms_Å": {"S": [2.49, 2.49, 2.49, 2.49, 2.51, 2.52]}, "guest_off_its_site_Å": 0.01, "largest_move_of_a_host_atom_Å": 0.15, "the_cell's_moment_μB": 0, "highest_filled_orbital": {"eV": -0.5, "percent_on_the_guest": 6}, "lowest_empty_orbital": {"eV": 0.3, "percent_on_the_guest": 7}}, "-2": {"nearest_atoms_Å": {"S": [2.48, 2.49, 2.49, 2.49, 2.51, 2.51]}, "guest_off_its_site_Å": 0.01, "largest_move_of_a_host_atom_Å": 0.13, "the_cell's_moment_μB": 1, "moment_on_the_guest_μB": 0.06, "highest_filled_orbital": {"eV": -0.18, "percent_on_the_guest": 7}, "lowest_empty_orbital": {"eV": 0.48, "percent_on_the_guest": 7}}, "-3": {"nearest_atoms_Å": {"S": [2.48, 2.48, 2.49, 2.49, 2.49, 2.49]}, "guest_off_its_site_Å": 0.01, "largest_move_of_a_host_atom_Å": 0.12, "the_cell's_moment_μB": 0, "highest_filled_orbital": {"eV": -0.02, "percent_on_the_guest": 7}, "lowest_empty_orbital": {"eV": 1.63, "percent_on_the_guest": 0}}}}}, "structure": {"host": {"relaxed_in": "r²SCAN+rVV10", "relaxed_by": "our DFT code", "cell": {"a": 3.175, "c": 18.585}, "sites": [["Mo", "3a", 0, 0, 0], ["S", "3a", 0, 0, 0.2497], ["S", "3a", 0, 0, 0.417]], "starting_structure": "a measured one from the Crystallography Open Database"}, "defect_in_r²SCAN+rVV10": {"supercell_vectors_Å": [[6.351, -3.667, -6.195], [0.0, 7.333, -6.195], [6.351, 3.667, 6.195]], "the_16_nearest_atoms_from_the_guest_by_charge_Å": {"-1": [["S", -1.69, -0.97, -1.56], ["S", -1.69, -0.97, 1.56], ["S", 1.69, -0.97, -1.56], ["S", 1.69, -0.97, 1.56], ["S", 0.0, 1.98, -1.55], ["S", 0.0, 1.97, 1.57], ["Mo", -1.64, -2.78, 0.0], ["Mo", 1.64, -2.78, 0.0], ["Mo", -3.23, -0.03, 0.0], ["Mo", 3.23, -0.03, 0.0], ["Mo", -1.58, 2.83, 0.01], ["Mo", 1.58, 2.83, 0.01], ["S", 0.0, -3.64, 1.54], ["S", 3.16, 1.84, -1.53], ["S", -3.16, 1.84, -1.53], ["S", -3.16, 1.83, 1.54]], "-2": [["S", 1.68, -0.97, -1.57], ["S", -1.68, -0.97, -1.57], ["S", -1.68, -0.96, 1.57], ["S", 1.68, -0.97, 1.57], ["S", 0.0, 1.96, -1.57], ["S", 0.0, 1.95, 1.58], ["Mo", 1.63, -2.78, 0.0], ["Mo", -1.64, -2.78, 0.0], ["Mo", 3.23, -0.02, 0.01], ["Mo", -3.23, -0.02, 0.0], ["Mo", 1.59, 2.82, 0.01], ["Mo", -1.59, 2.82, 0.01], ["S", 0.0, -3.64, 1.54], ["S", 3.16, 1.83, -1.53], ["S", 0.0, -3.65, -1.54], ["S", -3.16, 1.83, 1.54]], "-3": [["S", -1.66, -0.96, -1.59], ["S", 1.66, -0.96, -1.59], ["S", 1.67, -0.97, 1.58], ["S", -1.67, -0.97, 1.58], ["S", 0.0, 1.92, -1.59], ["S", 0.0, 1.94, 1.58], ["Mo", 1.6, 2.8, -0.01], ["Mo", -1.6, 2.8, -0.01], ["Mo", 3.23, -0.02, -0.01], ["Mo", -3.23, -0.02, -0.01], ["Mo", 1.63, -2.78, -0.01], ["Mo", -1.63, -2.78, -0.01], ["S", 0.0, -3.65, 1.53], ["S", 3.16, 1.83, 1.53], ["S", -3.17, 1.83, 1.53], ["S", 0.0, -3.65, -1.55]]}}}, "notes": {"on all the methods": ["Charges from +1 to −3 were calculated, in a supercell of 48 atoms whose images lie 9.6 Å apart. There, at one mean-value k-point, away from Γ, VASP relaxed 45 defect structures with PBEsol, and then, with r²SCAN+rVV10, the best at each charge that the defect held. A relaxation stops, often at its first step in the second functional, once it is predicted to gain under 4 meV more in the first or 8 meV in the second (16 after its first step), and that gain is counted. One that runs out of steps may have up to 50 meV left. The size correction (after Kumagai and Oba) uses a static permittivity of 5.9 to 14.9 by axis. That correction takes the crystal as uniform, and served for the search's comparisons of sites, structures and spins in PBEsol and r²SCAN+rVV10, and for relaxation energies. For the formation energies and levels it was then replaced, in each functional and supercell, by a like correction for a Gaussian charge in a stack of dielectric slabs, one for each layer, with 0.7 Å of vacuum between them and the same overall permittivities. That includes a dipole across the nearest gap between layers, whose size was matched to the far atoms' potentials. None of the tests against measurements used the slabs. Of the structures in PBEsol, 20 began from random distortions, at charges of +1, 0, −1, −2 and −3. Where PBEsol left other forms near the best there, the lowest few were relaxed in r²SCAN+rVV10 too. That stage found no clearly lower state that is counted.", "Only the nearest neighbours are listed, so longer bonds may be left out.", "Every value leaves out spin–orbit coupling, which in r²SCAN+rVV10 narrows the host's gap by 0.03 eV (3%).", "The host was relaxed with its symmetry kept. On a coarser k-mesh that both codes took, VASP's gap with the supercell's PAW files differs from our DFT code's in HSE06 by +0.014 eV (+1.0%), and in DD-RSH-CAM by +0.005 eV (+0.4%).", "DD-RSH-CAM's share of exact exchange comes from the electronic permittivity in r²SCAN, and wasn't made self-consistent. Fitted to the screening in the random-phase approximation on r²SCAN's bands, its inverse range is 1.39 Å⁻¹.", "The search can still miss a lower structure. In 91 settled defects of a random sample, twelve further random starting structures at each charge that they held lowered the least energy at some Fermi level by over 0.1 eV in 11, in r²SCAN's first supercell. The median of those falls was 0.4 eV (17% of the gap), and the largest 1.9 eV. Counting unstable charges too, 27 of 424 states fell by over 0.1 eV. This record's values include no such further random structures.", "To scale any error here, 0.1 eV is 7% of this crystal's gap in HSE06. The tests and other runs of ours that the methods' notes cite mostly used earlier builds of the programs."], "on r²SCAN+rVV10": ["Aligned by the mean electrostatic potential, HSE06's valence-band top lies 0.29 eV below r²SCAN+rVV10's, and its conduction-band bottom 0.11 eV above r²SCAN+rVV10's, whose gap is 1.03 eV with the supercell's settings. Unless it is said below, a deep level stays put while those edges move, so its depth changes by that edge's shift.", "With r²SCAN+rVV10, VASP also relaxed the states that are stable or nearly so in a larger supercell, of 96 atoms whose images lie 12.7 Å apart, and corrected them likewise. That changed their energies by +0.11 eV at 0, −0.02 eV at −1, +0.06 eV at −2 and +0.13 eV at −3. In that cell they and the perfect crystal were last relaxed with four k-points in place of one, which by itself changed their energies by up to 0.06 eV. But at 0 the run with four can't be used, as it didn't finish, moved the far atoms too or brought one of the defect's levels into a band. So the energy there is less sure, and takes that change from the nearest charge that has its own. The results include those changes, while the structures are the first cell's. Any other charge takes the change of the nearest one that was repeated. Counting from the valence-band top, the first cell alone gave (0/−1) shallow, about 0.083 eV from the valence-band top by a hydrogen-like model; (−1/−2) at 0.67 eV; (−2/−3) at 1.12 eV.", "The level (0/−1) is shallow: no deeper state of its hole was found by a search that began in PBEsol, and a hydrogen-like model with a calculated band mass of 0.74 free-electron masses binds it by roughly 0.083 eV.", "At a charge of −1, it has 6 S at 2.50 Å, where Mo had 6 S at 2.40 Å. At a charge of −2, with one unpaired electron and 74% of the atoms' spin on six Mo, it has 6 S at 2.50 Å, where Mo had 6 S at 2.40 Å. At a charge of −3, it has 6 S at 2.50 Å, where Mo had 6 S at 2.40 Å.", "Each layer's mean position in its plane was held, since in a supercell one defect can make whole layers slide, as it couldn't in a large crystal. Where Sc has a partly filled d or f shell, its levels are less sure, since r²SCAN misplaces such a shell. That near the conduction-band bottom, and at so high a charge, (−2/−3) may not lie in the gap at all, given the error of the correction for the cell's size.", "These numbers aren't settled, and are only for information. With the Fermi level at the valence-band top, the formation energy came out at 3.25 eV at a charge of +1.", "The size correction reaches 1.8 eV in the first supercell, so the energy at a charge of −3 is less sure.", "The chemical potentials rest on energies at 0 K in r²SCAN+rVV10, by our DFT code, of the elements, the host and any competing phases, each relaxed within its symmetry and searched for lower magnetic states in small cells. Those phases were picked from lists of known and predicted crystals by earlier calculations and learned potentials' estimates, so one may have been missed. Unmeasured cells that seem to be only the host with a little of the guest weren't counted."], "on HSE06": ["Our DFT code then relaxed the perfect cell and seven of the defect's structures in HSE06, on the same lattice but without dispersion forces. The perfect cell's atoms moved by up to 0.02 Å, which gained 0.12 eV, and the defect's structures were given the same moves beforehand. The valence-band top and the gap of 1.30 eV are HSE06's by our DFT code for the crystal's own cell, whose atoms were relaxed likewise, but on a k-mesh and with its symmetry kept. That narrowed the gap by 0.13 eV.", "At each structure's end our DFT code searched for a lower electronic state, with the net spin free. The atoms were held in that search, so it can miss a state that is lower only once they have moved. At a charge of 0 the state that counts is that search's, with one unpaired electron, and lies 0.14 eV below the state with three unpaired electrons from which the search began, which is part of its gain on relaxing.", "With r²SCAN+rVV10, VASP also relaxed the states that are stable or nearly so in a larger supercell, of 96 atoms whose images lie 12.7 Å apart, and corrected them likewise. That changed their energies by +0.11 eV at 0, −0.02 eV at −1, +0.06 eV at −2 and +0.13 eV at −3. In that cell they and the perfect crystal were last relaxed with four k-points in place of one, which by itself changed their energies by up to 0.06 eV. But at 0 the run with four can't be used, as it didn't finish, moved the far atoms too or brought one of the defect's levels into a band. So the energy there is less sure, and takes that change from the nearest charge that has its own. HSE06 wasn't run in that cell, and its energies at those charges are given the same changes. Any other charge takes the change of the nearest one that was repeated.", "As the Fermi level rises through the gap, the defect's charge goes from 0 to −1, then −2, then −3. (0/−1) is shallow: no deeper state of its hole was found, and a hydrogen-like model with a calculated band mass of 0.74 free-electron masses binds it by roughly 0.083 eV. (−1/−2) lies 0.56 eV above the valence-band top and 0.74 eV below the conduction-band bottom. (−2/−3) lies 1.02 eV above the valence-band top and 0.28 eV below the conduction-band bottom. No positive state was found to be stable in the gap (though the crossing (+1/−1) lies only 0.33 eV inside the valence band).", "Counting from the valence-band top, the study from r²SCAN+rVV10's energies, in HSE06's gap of 1.43 eV on r²SCAN's structure, has (0/−1) shallow, about 0.083 eV from the valence-band top by a hydrogen-like model; (−1/−2) at 0.75 eV; (−2/−3) at 1.20 eV.", "At a charge of −1, it has 6 S at 2.49 to 2.52 Å, where Mo had 6 S at 2.39 Å. At a charge of −2, with one unpaired electron and 56% of the atoms' spin on four Mo, it has 6 S at 2.49 Å, where Mo had 6 S at 2.39 Å. At a charge of −3, it has 6 S at 2.49 Å, where Mo had 6 S at 2.39 Å.", "The defect's own relaxation in HSE06 gained 0.02 eV at +1, 0.15 eV at 0, 0.00 eV at −1, 0.00 eV at −2 and 0.00 eV at −3.", "Each layer's mean position in its plane was held, since in a supercell one defect can make whole layers slide, as it couldn't in a large crystal. Where Sc has a partly filled d or f shell, its levels are less sure, since its starting structures and spins come from semilocal functionals, and a hybrid too can misplace such a shell. That near the conduction-band bottom, and at so high a charge, (−2/−3) may not lie in the gap at all, given the error of the correction for the cell's size.", "A shallow level's depth isn't the hybrid's own, since the model takes the mass and permittivity that the study in r²SCAN used."], "on DD-RSH-CAM": ["Our DFT code then relaxed the perfect cell and seven of the defect's structures in DD-RSH-CAM, on the same lattice but without dispersion forces. The perfect cell's atoms moved by up to 0.02 Å, which gained 0.13 eV, and the defect's structures were given the same moves beforehand. The valence-band top and the gap of 1.32 eV are DD-RSH-CAM's by our DFT code for the crystal's own cell, whose atoms were relaxed likewise, but on a k-mesh and with its symmetry kept. That narrowed the gap by 0.13 eV. DD-RSH-CAM's share of exact exchange falls from 100% at short range to 8% at long range, which is the inverse of the crystal's electronic permittivity, and is half way between at 0.3 Å. Where a band edge is made of d levels whose shell isn't full, DD-RSH-CAM's gap can be far too wide: by 1 to 3 eV in the monoxides from MnO to NiO (Liu et al., 2020, J. Phys.: Condens. Matter 32, 015502). In our tests it is 0.7 eV too wide in TiO₂, whose shell is empty, and in LiCoO₂, whose cobalt has no moment, it is 6.5 eV where HSE06 gives 4.2.", "At each structure's end our DFT code searched for a lower electronic state, with the net spin free. The atoms were held in that search, so it can miss a state that is lower only once they have moved. At a charge of 0 the state that counts is that search's, with one unpaired electron, and lies 0.13 eV below the state with three unpaired electrons from which the search began, which is part of its gain on relaxing. At a charge of −1 that search didn't finish.", "With r²SCAN+rVV10, VASP also relaxed the states that are stable or nearly so in a larger supercell, of 96 atoms whose images lie 12.7 Å apart, and corrected them likewise. That changed their energies by +0.11 eV at 0, −0.02 eV at −1, +0.06 eV at −2 and +0.13 eV at −3. In that cell they and the perfect crystal were last relaxed with four k-points in place of one, which by itself changed their energies by up to 0.06 eV. But at 0 the run with four can't be used, as it didn't finish, moved the far atoms too or brought one of the defect's levels into a band. So the energy there is less sure, and takes that change from the nearest charge that has its own. DD-RSH-CAM wasn't run in that cell, and its energies at those charges are given the same changes. Any other charge takes the change of the nearest one that was repeated.", "As the Fermi level rises through the gap, the defect's charge goes from 0 to −1, then −2, then −3. (0/−1) is shallow: no deeper state of its hole was found, and a hydrogen-like model with a calculated band mass of 0.74 free-electron masses binds it by roughly 0.083 eV. (−1/−2) lies 0.58 eV above the valence-band top and 0.74 eV below the conduction-band bottom. (−2/−3) lies 1.04 eV above the valence-band top and 0.28 eV below the conduction-band bottom. No positive state was found to be stable in the gap (though the crossing (+1/−1) lies only 0.30 eV inside the valence band).", "Counting from the valence-band top, the study from r²SCAN+rVV10's energies, in HSE06's gap of 1.4 eV, has (0/−1) shallow, about 0.083 eV from the valence-band top by a hydrogen-like model; (−1/−2) at 0.75 eV; (−2/−3) at 1.20 eV. That puts (−1/−2) 0.68 eV and (−2/−3) 0.23 eV below HSE06's conduction-band bottom.", "At a charge of −1, it has 6 S at 2.49 to 2.52 Å, where Mo had 6 S at 2.39 Å. At a charge of −2, with one unpaired electron and 57% of the atoms' spin on four Mo, it has 6 S at 2.49 Å, where Mo had 6 S at 2.39 Å. At a charge of −3, it has 6 S at 2.49 Å, where Mo had 6 S at 2.39 Å.", "The defect's own relaxation in DD-RSH-CAM gained 0.02 eV at +1, 0.14 eV at 0, 0.00 eV at −1, 0.00 eV at −2 and 0.00 eV at −3.", "Each layer's mean position in its plane was held, since in a supercell one defect can make whole layers slide, as it couldn't in a large crystal. Where Sc has a partly filled d or f shell, its levels are less sure, since its starting structures and spins come from semilocal functionals, and a hybrid too can misplace such a shell. That near the conduction-band bottom, and at so high a charge, (−2/−3) may not lie in the gap at all, given the error of the correction for the cell's size.", "A shallow level's depth isn't the hybrid's own, since the model takes the mass and permittivity that the study in r²SCAN used."]}, "run_times": ["HSE06 single point, with a search for lower states, in our DFT code (48 atoms): 139 s on 8 vCPUs (AMD EPYC).", "HSE06 relaxation, with a search for lower states, in our DFT code, 8 runs (48 atoms): 68 to 3,816 s each on 8 vCPUs (AMD EPYC, Intel Xeon).", "HSE06 band edges of the host in our DFT code (3 atoms): 7 s on 16 vCPUs (AMD EPYC).", "HSE06 relaxation of the host's own cell in our DFT code (3 atoms): 12 s on 8 vCPUs (AMD EPYC).", "HSE06 band edges of the host in our DFT code (3 atoms): 26 s on 8 vCPUs (Intel Xeon).", "DD-RSH-CAM single point, with a search for lower states, in our DFT code (48 atoms): 165 s on 8 vCPUs (AMD EPYC).", "DD-RSH-CAM relaxation, with a search for lower states, in our DFT code, 8 runs (48 atoms): 103 to 2,842 s each on 8 vCPUs (AMD EPYC, Intel Xeon).", "DD-RSH-CAM band edges of the host in our DFT code (3 atoms): 7 s on 16 vCPUs (AMD EPYC).", "DD-RSH-CAM relaxation of the host's own cell in our DFT code (3 atoms): 15 s on 8 vCPUs (Intel Xeon).", "DD-RSH-CAM band edges of the host in our DFT code (3 atoms): 17 s on 8 vCPUs (Intel Xeon).", "HSE06 single point of a reference in our DFT code, 2 runs (1 to 2 atoms): 11 to 18 s each on 8 vCPUs (AMD EPYC).", "r²SCAN+rVV10 single point, with a search for lower states, in our DFT code, 4 runs (48 atoms): 50 to 131 s each on 8 vCPUs (AMD EPYC, Intel Xeon).", "r²SCAN+rVV10 single point of a reference in our DFT code, 2 runs (1 to 2 atoms): 4 to 8 s each on 8 vCPUs (AMD EPYC).", "G₀W₀ of the host in our DFT code (3 atoms): 116 s on 16 vCPUs (Intel Xeon).", "G₀W₀ of a doped supercell in our DFT code, 2 runs (48 atoms): 46 to 128 s each on 16 vCPUs (AMD EPYC, Intel Xeon)."]}